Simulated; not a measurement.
{"formula": "CaLa2Au3", "space_group": "P4/mmm", "property": "orbital make-up of the electronic states", "method": {"name": "r²SCAN, with Löwdin's projections of the states", "program": "our DFT code", "known_error": "In our tests on 61 crystals, our DFT code and VASP agreed within 0.05 eV on a centre and 1 point on a share nine times in ten, but another choice of orbitals often changes a share by 10 to 60% of itself, and typically moves a centre by 0.1 eV, or by 0.3 for an early metal's d and 0.7 for a metal's p."}, "notes": ["Our DFT code projects the states on free atoms' orbitals, made orthogonal by Löwdin's method, and our own script averages over energy, so counts and shares are approximate.", "A shell's centre is the mean energy of the middle 80% of its filled states, over all its element's atoms, and its marks are the means around their 10% and 90% points. Its count includes its share of the bonds, so a formally empty shell has one too.", "Energies are from the Fermi level, and states are counted down to −12 eV, or −17 for La 5d. A shell may have gaps between its marks, so its centre is a mean and needn't be a level. Weight in a distant band can pull a mark far out, and the centre too.", "Densities of states are of both spins, and are converged to about 5%, except beside narrow peaks and in dips. Those at the Fermi level are averaged over about 0.1 eV, so beside a steep edge they take in its tail.", "The rest of the states lies in shells that aren't named, such as most elements' outer s, or in no orbital, as between the atoms. Most metals' empty p shells aren't projected on, so their neighbours' counts and shares take in part of that weight.", "The empty d shell of Ca is projected on for the shares, and not for the counts.", "The d shells of Ca and La are wide enough to take in part of the neighbours' states, so their weight in the filled states and at the Fermi level can be too high.", "The f shell of La is empty in the free atom, so its count is mixed in from other states, and its weight in the filled states and at the Fermi level depends much on the projection.", "These states are calculated without spin–orbit coupling, which would split Au 5d."], "values": {"filled_shells": {"La 5d": {"electrons_per_atom": 2.3, "centre_eV": -2.46, "lower_mark_eV": -5.4, "upper_mark_eV": -0.2}, "La 4f": {"electrons_per_atom": 0.2, "centre_eV": -2.2, "lower_mark_eV": -5.1, "upper_mark_eV": -0.1}, "Au 5d": {"electrons_per_atom": 9.6, "centre_eV": -4.8, "lower_mark_eV": -5.3, "upper_mark_eV": -4.1}}, "states_at_the_fermi_level_per_eV_per_atom": 0.69, "mean_states_per_eV_per_atom_in_ranges_from_the_fermi_level": {"−1.5 to 0 eV": 0.52, "−0.3 to 0 eV": 0.7, "0 to 0.3 eV": 0.71, "0 to 1.5 eV": 1.02}, "shares_at_the_fermi_level_percent": {"La 5d": 47, "Ca 3d": 9, "Au 5d": 7, "La 4f": 6, "the rest": 31}, "states_at_the_fermi_level_per_eV_per_atom_of_its_element": {"Ca 3d": 0.37, "La 5d": 0.97, "La 4f": 0.13, "Au 5d": 0.093}}, "structure": {"cell": {"a": 3.723, "c": 11.215}, "sites": [["Ca", "1a", 0, 0, 0], ["La", "2g", 0, 0, 0.3272], ["Au", "1d", 0.5, 0.5, 0.5], ["Au", "2h", 0.5, 0.5, 0.1657]], "relaxed_in": "r²SCAN", "starting_structure": "a calculated one from the Alexandria database"}, "ground_state": {"method": "r²SCAN", "program": "our DFT code", "energy_above_hull_meV_per_atom": 55, "magnetic_order": "none"}, "notes_on_the_results": {"notes": ["Within 1.5 eV of the Fermi level the density of states, per eV and atom and averaged over about 0.1 eV, is highest (1.77) at the upper end of that range. Within 1.5 eV of the Fermi level it is lowest (0.17) at the lower end of that range."]}, "run_times": {"this_property": ["Our DFT code, r²SCAN single point with density of states, 2 runs (6 atoms, 400 k-points, 1,944-point k-mesh for the density of states): 34 s each on 4 vCPUs (AMD EPYC).", "Of these, the runs added for the analysis of the shells (methods run: r²SCAN) used 2.3 vCPU-minutes.", "Of these, the runs added for the analysis of the Fermi level (methods run: r²SCAN) used 2.3 vCPU-minutes.", "A calculation may also rest on runs that weren't added for it."]}}